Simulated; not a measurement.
{"formula": "RhS4", "space_group": "P2_1/c", "property": "electric field gradients and quadrupole couplings", "method": {"name": "r²SCAN+rVV10", "program": "dft", "known_error": "In our tests on 74 crystals, 83 quadrupole couplings of various elements lay typically 10% from the measured ones, and within 25% four times in five, though small ones can be far off."}, "notes": ["The gradients are for atoms at rest. Vzz is the tensor's principal value of largest size. A coupling is the size of eQVzz/h, for the isotope's tabulated quadrupole moment Q (Stone, IAEA, INDC(NDS)-0833, 2021). A site's number counts its element's sites in the structure's order."], "caution": "Some of these results are doubtful; see the notes after them.", "structure": {"cell": {"a": 6.331, "b": 4.655, "c": 6.498, "beta": 90.35}, "sites": [["Rh", "2a", 0, 0, 0], ["S", "4e", 0.1897, 0.1674, 0.7119], ["S", "4e", 0.2777, 0.6768, 0.0449]], "relaxed_in": "r²SCAN+rVV10", "starting_structure": "a calculated one from the Alexandria database"}, "values": {"sites": {"Rh": {"Vzz_1e21_V_per_m2": -5.27, "asymmetry": 0.37}, "S1": {"Vzz_1e21_V_per_m2": -15.0, "asymmetry": 0.93, "Vzz_axis": "at 85° to its shortest bond (to S)", "isotope": "33S", "quadrupole_coupling_size_MHz": 25.2, "highest_NQR_line_MHz": 14.3}, "S2": {"Vzz_1e21_V_per_m2": 18.0, "asymmetry": 0.33, "Vzz_axis": "towards a neighbouring S", "isotope": "33S", "quadrupole_coupling_size_MHz": 30.1, "highest_NQR_line_MHz": 15.3}}}, "ground_state": {"method": "r²SCAN+rVV10", "program": "dft", "energy_above_hull_meV_per_atom": 84, "magnetic_order": "none"}, "notes_on_the_results": {"notes": ["By Löwdin's projections, S1's p orbital along the axis of Vzz holds 1.65 electrons, and the two across it 1.26 each on average; S2's p orbital along the axis of Vzz holds 1.07 electrons, and the two across it 1.58 each on average. These counts move charge from anions to cations, so they compare only between sites with like neighbours, and to about 0.03 electron. In our tests such counts followed large changes of a gradient, but not always those of about 10%.", "At Rh, a coarser mesh of k-points may change the gradient by up to a quarter, or by 0.04 × 10²¹ V/m² where it is small.", "Where the asymmetry is near 1, Vzz's sign and axis say little."]}, "run_times": {"this_property": ["r²SCAN+rVV10 single point with electric field gradients, 2 runs (10 atoms): 12 s (980 k-points) and 23 s (2,106 k-points) on 16 vCPUs (AMD EPYC).", "r²SCAN+rVV10 single point (10 atoms, 448 k-points): 10 s on 16 vCPUs (AMD EPYC).", "Together these used 12 vCPU-minutes."]}}